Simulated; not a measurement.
{"formula": "LaMgPd4Sb2", "space_group": "R-3m", "property": "orbital make-up of the electronic states", "method": {"name": "r²SCAN, with Löwdin's projections of the states", "program": "our DFT code", "known_error": "In our tests on 61 crystals, our DFT code and VASP agreed within 0.05 eV on a centre and 1 point on a share nine times in ten, but another choice of orbitals often changes a share by 10 to 60% of itself, and typically moves a centre by 0.1 eV, or by 0.3 for an early metal's d and 0.7 for a metal's p."}, "notes": ["Our DFT code projects the states on free atoms' orbitals, made orthogonal by Löwdin's method, and our own script averages over energy, so counts and shares are approximate.", "A shell's centre is the mean energy of the middle 80% of its filled states, over all its element's atoms, and its marks are the means around their 10% and 90% points. Its count includes its share of the bonds, so a formally empty shell has one too.", "Energies are from the Fermi level, and states are counted down to −12 eV, or −17 for La 5d, Sb 5s and Sb 5p. A shell may have gaps between its marks, so its centre is a mean and needn't be a level. Weight in a distant band can pull a mark far out, and the centre too.", "Densities of states are of both spins, and are converged to about 5%, except beside narrow peaks and in dips. Those at the Fermi level are averaged over about 0.1 eV, so beside a steep edge they take in its tail.", "The rest of the states lies in shells that aren't named, such as most elements' outer s, or in no orbital, as between the atoms. Most metals' empty p shells aren't projected on, so their neighbours' counts and shares take in part of that weight.", "The d shell of La is wide enough to take in part of the neighbours' states, so its weight in the filled states and at the Fermi level can be too high.", "The f shell of La is empty in the free atom, so its count is mixed in from other states, and its weight in the filled states and at the Fermi level depends much on the projection.", "These states are calculated without spin–orbit coupling, which would split Sb 5p."], "values": {"filled_shells": {"La 5d": {"electrons_per_atom": 2.1, "centre_eV": -2.36, "lower_mark_eV": -6.7, "upper_mark_eV": -0.4}, "La 4f": {"electrons_per_atom": 0.2, "centre_eV": -1.88, "lower_mark_eV": -4.5, "upper_mark_eV": -0.2}, "Pd 4d": {"electrons_per_atom": 9.5, "centre_eV": -3.19, "lower_mark_eV": -4.8, "upper_mark_eV": -1.7}, "Sb 5s": {"electrons_per_atom": 1.5, "centre_eV": -10.12, "lower_mark_eV": -10.8, "upper_mark_eV": -4.8}, "Sb 5p": {"electrons_per_atom": 3.6, "centre_eV": -3.61, "lower_mark_eV": -5.8, "upper_mark_eV": -0.6}}, "states_at_the_fermi_level_per_eV_per_atom": 0.38, "mean_states_per_eV_per_atom_in_ranges_from_the_fermi_level": {"−1.5 to 0 eV": 0.56, "−0.3 to 0 eV": 0.37, "0 to 0.3 eV": 0.41, "0 to 1.5 eV": 0.35}, "shares_at_the_fermi_level_percent": {"Pd 4d": 29, "Sb 5p": 28, "La 5d": 26, "La 4f": 2, "Sb 5s": 2, "the rest": 13}, "states_at_the_fermi_level_per_eV_per_atom_of_its_element": {"La 5d": 0.77, "La 4f": 0.074, "Pd 4d": 0.22, "Sb 5s": 0.029, "Sb 5p": 0.42}}, "structure": {"cell": {"a": 4.549, "c": 26.442}, "sites": [["La", "3a", 0, 0, 0], ["Mg", "3b", 0, 0, 0.5], ["Pd", "6c", 0, 0, 0.1394], ["Pd", "6c", 0, 0, 0.4027], ["Sb", "6c", 0, 0, 0.2453]], "relaxed_in": "r²SCAN", "starting_structure": "a calculated one from the Alexandria database"}, "ground_state": {"method": "r²SCAN", "program": "our DFT code", "energy_above_hull_meV_per_atom": 80, "magnetic_order": "none"}, "notes_on_the_results": {"notes": ["Within 1.5 eV of the Fermi level the density of states, per eV and atom and averaged over about 0.1 eV, is highest (0.86) at −1.15 eV. It stays above half of that from −1.33 to −0.28 eV. Within 1.5 eV of the Fermi level it is lowest (0.18) at +0.90 eV."]}, "run_times": {"this_property": ["Our DFT code, r²SCAN single point with density of states (8 atoms, 9×9×9 k-mesh, 17×17×17 k-mesh for the density of states): 31 s on 16 vCPUs (AMD EPYC)."]}}